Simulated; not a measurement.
{"formula": "Tl2AgUBr8", "space_group": "P2/m", "property": "effective masses", "method": {"name": "r²SCAN+U without spin–orbit coupling or phonons, as the bare bands' conductivity masses, averaged over each edge's carriers at 300 K", "program": "The DFT code and BoltzTraP2 26.3.1", "known_error": "We have no test on magnets or on bands as narrow as its electrons', whose masses depend strongly on the functional and the U, and whose real carriers often hop as small polarons."}, "notes": ["A carrier's mass is the harmonic mean over directions.", "The distance to the next band is the least at one k-point, among the states within 0.1 eV of the edge.", "The moments are held in their order, which a real crystal may have lost at 300 K. Another order, even of nearly the same energy, can halve or double a heavy mass.", "Values are capped at 50 mₑ. A heavier mass is only rough, and the interpolation's noise can make it far too light.", "These masses can depend strongly on the U, and with the same U two codes differed by a quarter in one of our tests. Real carriers in such a crystal may hop as small polarons, which are left out.", "In reality an actinide's 5f bands are much changed by spin–orbit coupling and by correlation, which are left out, so the figures for any edge that is made of them are only a rough guide.", "The remaining notes are on the crystal's structure and ground state.", "The ground state's moments on uranium are the spins alone, without the orbital moments that spin–orbit coupling brings. The real moments on uranium, and their order, may be quite different, or they may vanish.", "In our tests on UO₂, CeO₂ and CeF₃, the gap in r²SCAN+U was about 1 to 3 eV too narrow (against the measured gaps in Chen and Kaltsoyannis, J. Phys. Chem. C 126, 11426, 2022; Lukens et al., Chemical Science, 2023; and Itoh et al., Journal of Luminescence, 2009).", "r²SCAN+U can choose the wrong magnetic order, or give one to a crystal that really has none."], "caution": "Some of these results are doubtful; see the notes after them.", "values": {"electron_mass_mₑ": 25, "electron_masses_by_direction_mₑ": {"at 9° from the normal to the ab plane": 14, "along b": 29, "at 9° from a": "over 50"}, "electron_density_of_states_mass_mₑ": 12, "effective_density_of_conduction_states_at_300_K_per_cm3": 1e+21, "distance_to_the_next_conduction_band_of_its_spin_eV": 0.02, "hole_mass_mₑ": 1.6, "hole_masses_by_direction_mₑ": {"along [101]": 0.71, "along b": 3.0, "along [10−1]": 5.4}, "hole_density_of_states_mass_mₑ": 1.9, "effective_density_of_valence_states_at_300_K_per_cm3": 6.6e+19, "distance_to_the_next_valence_band_of_its_spin_eV": 0.07}, "structure": {"cell": {"a": 6.948, "b": 9.756, "c": 6.919, "beta": 96.4}, "sites": [["Tl", "2i", 0, 0.2279, 0], ["Ag", "1g", 0.5, 0, 0.5], ["U", "1h", 0.5, 0.5, 0.5], ["Br", "2m", 0.2795, 0, 0.1862], ["Br", "2n", 0.2821, 0.5, 0.1514], ["Br", "4o", 0.2748, 0.3002, 0.6243]], "relaxed_in": "r²SCAN+U (U = 1 eV on uranium)", "starting_structure": "a calculated one from the Alexandria database"}, "ground_state": {"method": "r²SCAN+U", "program": "dft", "energy_above_hull_meV_per_atom": 57, "magnetic_order": "antiferromagnetic", "kind_of_order_is_decided_in_this_method": false}, "notes_on_the_results": {"notes": ["Electrons: 14.3 mₑ at 9° from the normal to the ab plane, 29.0 along b and 71 at 9° from a, with a harmonic mean of 25.3. Their density-of-states mass, with all bands and valleys, is 12.0 mₑ. At the edge's own wavevector, the next band of its spin lies 0.05 eV higher. Among the states within 0.1 eV of the edge, that vertical distance falls to about 0.02 eV.", "The gap of these bands, 0.90 eV, is well under HSE06's, 1.72, so their edges may be other states than the real ones, or have other shapes.", "The magnetic cell is twice as large as the crystal's primitive cell. That folds the bands, so the next band can be the same one, brought from another wavevector.", "The remaining notes are on the crystal's structure and ground state.", "The magnetic order is undecided, since the lowest states are too close to rank with confidence."]}, "run_times": {"this_property": ["r²SCAN+U single point with band energies, 7 runs (24 atoms, 56 k-points, spin-polarised): from 75 s (bands at 1 k-point) to 8.1 min (bands at 320 k-points) on 16 vCPUs, summing to 24 min.", "BoltzTraP2, band interpolation and Boltzmann transport (24 atoms, 20 bands, 442 irreducible k-points): 9 s on 4 vCPUs (Intel Xeon).", "Together these used 6.4 vCPU-hours."]}}